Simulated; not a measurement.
{"formula": "Rb3Pm2ScTe6", "space_group": "C2/m", "property": "refractive index and optical absorption", "method": {"name": "r²SCAN+rVV10 by independent particles, moved to HSE06's gap, without excitons, local fields, phonons or spin–orbit coupling", "program": "our DFT code", "known_error": "We have no test with 4f electrons held in the core, and in our tests on 54 other crystals with direct gaps over 1.2 eV, it missed the refractive index measured below the gap by 3% on average."}, "notes": ["If p, d or f levels of Te form a band edge, spin–orbit coupling mixes them, which can brighten a weak or forbidden transition, though not one that parity forbids, and can shrink the spread between polarisations. The 4f electrons of Pm are held in the core, so every transition from or to them is missing, and the real crystal can absorb light below these onsets.", "Spin–orbit coupling, which is left out, may lower the onsets.", "The onsets share the error of HSE06's gap. In our tests on six semiconductors with 4f electrons in the core, HSE06's gap was narrower than the measured one, mostly an edge of absorption, by 0.35 eV on average and by up to 0.6.", "Coordinates of k are in the reciprocal axes of the conventional cell.", "The remaining notes are on the crystal's structure and ground state.", "Pm is calculated as trivalent, with its 4f electrons held in the core, so their moment and levels are left out. Its PAW file is pslibrary's, regenerated with an added f projector that was set by agreement with VASP.", "The ground state leaves out spin–orbit coupling, which may narrow its gap.", "The gap in r²SCAN+rVV10 is typically 20 to 30% too narrow, by our tests."], "structure": {"cell": {"a": 7.781, "b": 13.477, "c": 8.82, "beta": 107.14}, "sites": [["Rb", "2a", 0, 0, 0], ["Rb", "4g", 0, 0.3276, 0], ["Pm", "4h", 0, 0.1659, 0.5], ["Sc", "2d", 0, 0.5, 0.5], ["Te", "4i", 0.2512, 0, 0.7031], ["Te", "8j", 0.2251, 0.3415, 0.7006]], "relaxed_in": "r²SCAN+rVV10", "starting_structure": "a calculated one from the Alexandria database"}, "values": {"refractive_index_at_long_wavelengths": 2.53, "electronic_permittivity": 6.39, "refractive_index_at_589_nm": 2.92, "refractive_index_at_589_nm_by_polarisation": {"perpendicular to the ab plane": 2.65, "along b": 3.04, "along a": 3.05}, "birefringence_at_long_wavelengths": 0.192, "birefringence_at_589_nm": 0.402, "abbe_number": null, "onset_of_direct_absorption_at_1_per_μm_eV": 2.48, "onset_above_band_gap_eV": 0.68, "onset_of_direct_absorption_at_10_per_μm_eV": 2.62, "direct_absorption_at_589_nm_per_μm": 0, "efficiency_of_an_ideal_solar_cell_0.5_μm_thick_by_direct_absorption_percent": 8.8}, "ground_state": {"method": "r²SCAN+rVV10", "program": "our DFT code", "energy_above_hull_meV_per_atom": 11, "magnetic_order_without_4f_moments": "none"}, "notes_on_the_results": {"notes": ["Every transition is moved up by 0.46 eV, which makes the least direct gap 2.44 eV, as in HSE06. The band gap in HSE06 is 1.80 eV, and without phonons nothing is absorbed between the two.", "The transition across r²SCAN+rVV10's least direct gap, at a point near k = (0, 0.89, 0), is forbidden or nearly so: its Kane energy 2|p|²/m is under 0.01 eV. The first transition at that point whose mean Kane energy is 1 eV or more lies 0.37 eV higher.", "Some polarisation reaches 1 per μm at 2.47 eV, and at 2.64 eV all of them do, a spread of 0.17 eV. The first polarisation lies at 3° from a and the last perpendicular to the ab plane, 87° apart.", "Up to 9 eV, the mean ε₂, smoothed by 0.1 eV, has peaks of 9.2 at 2.9 eV and 7.2 at 5.2 eV.", "The mean index rises by 0.7786 from 656 to 486 nm, for an Abbe number of 2.5, which doesn't count, since the crystal absorbs at or near those wavelengths.", "Sunlight (AM1.5G) offers 19.7 mA/cm² above the band gap of 1.80 eV, of which a film 500 nm thick on a mirror, with no reflection at its front, absorbs 6.5 by direct transitions. With only the radiative loss of a perfect absorber with that gap, a film's efficiency would be 8.8%. With so indirect a gap a real film also absorbs with a phonon's help, as silicon does, and could be far more efficient."]}, "run_times": {"this_property": ["Our DFT code, HSE06 single point with band energies (12 atoms, 36 k-points, bands at 7 k-points): 2.9 min on 32 vCPUs (Intel Xeon).", "Our DFT code, r²SCAN+rVV10 single point with independent-particle optics (12 atoms, 45 k-points, 168 bands, k·p interpolation between the k-points): 3.0 min on 4 vCPUs (Intel Xeon).", "Our DFT code, r²SCAN+rVV10 single point with independent-particle optics (12 atoms, 45 k-points, 1 k-point for the optics, 41 empty bands): 64 s on 4 vCPUs (Intel Xeon).", "Together these used 1.8 vCPU-hours."]}}